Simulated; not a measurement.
{"formula": "TiTaNi3", "space_group": "C2/m", "property": "Bader charges", "method": {"name": "r²SCAN, with Bader's analysis of the density", "program": "our DFT code", "known_error": "In our tests on over 100 crystals, our DFT code's and VASP's mean charges of an element differed by 0.01 e in the median, and by about 0.3 e at most, in perchlorates, where our DFT code's match a calculation with all the electrons."}, "notes": ["Sites are numbered by element in the order of the structure's list, and are given only where an element's atoms differ by 0.05 e or more.", "A Bader charge is not an oxidation state: in a salt it's usually smaller, and in an alloy it also counts how the atoms share the space.", "Our own script averages the atoms' charges, and gives any maximum of the density on a bond between two like atoms of a non-metal or metalloid to those atoms.", "Electrons between the atoms, as in an electride, count as an atom's unless the density has a maximum there.", "The values leave out spin–orbit coupling."], "caution": "The crystal's structure or ground state is in some doubt; see the notes after the results.", "values": {"mean_charges_e": {"Ti": 1.43, "Ta": 1.11, "Ni": -0.85}, "charges_of_unlike_sites_e": {"Ni1": -0.78, "Ni2": -1.03, "Ni3": -0.74}, "mean_basin_volumes_Å3": {"Ti": 9.4, "Ta": 14.1, "Ni": 14.0}}, "structure": {"cell": {"a": 13.46, "b": 4.4, "c": 4.439, "beta": 91.14}, "sites": [["Ti", "4i", 0.137, 0, 0.2488], ["Ta", "4i", 0.3567, 0, 0.2361], ["Ni", "4i", 0.0517, 0, 0.7461], ["Ni", "4i", 0.2513, 0, 0.7096], ["Ni", "4i", 0.4507, 0, 0.7431]], "relaxed_in": "r²SCAN", "starting_structure": "a calculated one from the Alexandria database"}, "ground_state": {"method": "r²SCAN", "program": "our DFT code", "energy_above_hull_meV_per_atom": 77, "magnetic_order": "antiferromagnetic"}, "notes_on_the_results": {"notes": ["The remaining notes are on the crystal's structure and ground state.", "Only some starts reach its moments, and DFT often gives such a metal moments that the real one lacks, so this one's may not be real."]}, "run_times": {"this_property": ["Our DFT code, r²SCAN single point with Bader charges (10 atoms, 672 k-points, spin-polarised): 3.4 min on 16 vCPUs (Intel Xeon)."]}}